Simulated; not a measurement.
{"formula": "Li14P2O3N6", "space_group": "P-3", "property": "spin–orbit splittings at the band edges", "method": {"name": "r²SCAN with spin–orbit coupling", "program": "dft", "known_error": "In our tests on 11 semiconductors with no atom heavier than tellurium, r²SCAN's split-off energies were typically 5% under the measured ones (in Carrier and Wei, arXiv:cond-mat/0403409), while its gaps are usually too narrow, and its spin splittings have had only one test against measurement (Sakano et al., arXiv:1205.3005)."}, "notes": ["The bands, and so the gap, were made self-consistent with spin–orbit coupling, with no atom moved.", "The crystal has an inversion, which with time reversal keeps every level twofold, so no band's spins are split.", "Coordinates of k are in the reciprocal axes of the conventional cell.", "The remaining notes are on the crystal's structure and ground state.", "The gap in r²SCAN is typically 20 to 30% too narrow, by our tests."], "values": {"r²SCAN_gap_without_the_coupling_eV": 4.4, "r²SCAN_gap_with_the_coupling_eV": 4.4, "valence_top_at": "near k = (0.65, −0.31, 0.42)", "conduction_bottom_at": "Γ", "valence_spin_splitting_meV": 0, "valence_spin_splitting_coefficient_α_eV_Å": 0, "conduction_spin_splitting_meV": 0, "conduction_spin_splitting_coefficient_α_eV_Å": 0}, "structure": {"cell": {"a": 5.633, "c": 7.966}, "sites": [["Li", "2c", 0, 0, 0.2503], ["Li", "6g", 0.0452, 0.3526, 0.0893], ["Li", "6g", 0.0809, 0.7035, 0.4087], ["P", "2d", "1/3", "2/3", 0.7274], ["O", "1a", 0, 0, 0], ["O", "2d", "1/3", "2/3", 0.9472], ["N", "6g", 0.0698, 0.694, 0.6748]], "relaxed_in": "r²SCAN", "starting_structure": "a calculated one from the Materials Project"}, "ground_state": {"method": "r²SCAN", "program": "dft", "energy_above_hull_meV_per_atom": 0, "magnetic_order": "none"}, "notes_on_the_results": {"notes": ["Without the coupling, neither edge is a threefold level that lies clear of the other bands, so no split-off energy is given."]}, "run_times": {"this_property": ["r²SCAN+SOC single point with band energies (25 atoms, 48 k-points, with a search for the band edges over many further k-points): 8 s on 16 vCPUs (AMD EPYC)."]}}